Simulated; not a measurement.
{"formula": "Rb2CuSbCl6", "space_group": "Fm-3m", "property": "effective masses", "method": {"name": "r²SCAN+rVV10 without spin–orbit coupling or phonons, as the bare bands' conductivity masses, averaged over each edge's carriers at 300 K", "program": "The DFT code and BoltzTraP2 26.3.1"}, "notes": ["The distance to the next band is the least at one k-point, among the states within 0.1 eV of the edge.", "Spin–orbit coupling on its heavy atoms can change the masses markedly.", "The remaining notes are on the crystal's structure and ground state.", "r²SCAN binds monovalent Cu in halides too weakly against divalent Cu and the metal, by 0.3 to 0.5 eV for each Cu atom in our tests against measurement. So it makes the real CuCl, CuBr and CuI unstable, and halides with less Cu too stable.", "r²SCAN+rVV10 puts Cu's and Ag's filled d levels too high, so such a compound's gap is typically 1 to 2 eV too narrow, and can close."], "caution": "Some of these results are doubtful; see the notes after them.", "values": {"electron_mass_mₑ": 0.38, "electron_density_of_states_mass_mₑ": 0.95, "effective_density_of_conduction_states_at_300_K_per_cm3": 2.3e+19, "conduction_bottom_at": "L", "distance_to_the_next_conduction_band_eV": 1.96, "hole_mass_mₑ": 0.43, "hole_density_of_states_mass_mₑ": 1.1, "effective_density_of_valence_states_at_300_K_per_cm3": 3.1e+19, "valence_top_at": "X", "distance_to_the_next_valence_band_eV": 0.57}, "structure": {"cell": {"a": 10.216}, "sites": [["Rb", "8c", 0.25, 0.25, 0.25], ["Cu", "4a", 0, 0, 0], ["Sb", "4b", 0.5, 0.5, 0.5], ["Cl", "24e", 0.2409, 0, 0]], "relaxed_in": "r²SCAN+rVV10", "starting_structure": "a calculated one from the Open Quantum Materials Database"}, "ground_state": {"method": "r²SCAN+rVV10", "program": "dft", "energy_above_hull_meV_per_atom": 19, "magnetic_order": "none"}, "notes_on_the_results": {"notes": ["The gap of these bands, 0.82 eV, is well under HSE06's with spin–orbit coupling, 1.59, so their edges may be other states than the real ones, or have other shapes."], "on_the_method": {"known_error": "These bands' gap is far from HSE06's, which our tests don't cover, and a light band's mass can then be off by a factor of two or more."}}, "run_times": {"this_property": ["r²SCAN+rVV10 single point with band energies (10 atoms, 4×4×4 k-mesh, bands at 16 k-points): 14 s on 4 vCPUs (Intel Xeon).", "r²SCAN+rVV10 single point with band energies, 5 runs (10 atoms, 4×4×4 k-mesh): from 7 s (bands at 89 k-points) to 17 s (bands at 320 k-points) on 16 vCPUs (Intel Xeon), summing to 58 s.", "BoltzTraP2, band interpolation and Boltzmann transport (10 atoms, 2 bands, 399 irreducible k-points): 9 s on 4 vCPUs (AMD EPYC).", "Together these used 17 vCPU-minutes."]}}